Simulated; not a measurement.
{"formula": "MgTi3V5O16", "space_group": "P1", "property": "magnetic ground state among collinear orders", "method": {"name": "r²SCAN+U (U = 1.4 eV on Ti and 1 eV on V)", "program": "dft", "known_error": "On oxides and halides with a U in our tests, it told rightly whether a magnet has a net moment or is an antiferromagnet in 158 of 184, missed measured ordered moments by 0.3 μB on average, and gave an order to 10 of 11 that really have none. Its competing phases and elements may have used any of our builds. Put on one zero, their energies agreed within 0.13 meV per atom in nine of ten, but about one magnetic run in fifty ended in another state."}, "notes": ["The moments are spins alone, and a site's is that within a sphere whose radius is about 0.4 of its atom's shortest bond.", "A label such as Ti1 counts that element's sites, in the structure's order.", "In our tests on oxides, the gap in r²SCAN with a U missed measured ones by 0.5 eV on average, and was about as often too wide as too narrow."], "caution": "Some of these results are doubtful; see the notes after them.", "values": {"magnetic_order": "ferromagnetic", "kind_of_order_is_decided_in_this_method": true, "net_moment_μB_per_formula_unit": 7.0, "magnetisation_T": 0.3, "site_moments_μB": {"Ti1": 0.04, "Ti2": 0.05, "Ti3": 0.03, "V1": 1.35, "V2": 1.46, "V3": 0.85, "V4": 0.89, "V5": 0.83, "O2": -0.04, "O3": -0.03, "O10": -0.09, "O14": -0.08, "O15": -0.1}, "list_of_orders": [{"order": "parallel spins", "energy_meV_per_magnetic_atom": 0}, {"order": "spins opposed in none of the V1–V5 pairs at 2.87 Å, none of the V3–V5 pairs at 2.93 Å, all of the V2–V4 pairs at 3.21 Å, none of the V2–V3 pairs at 3.56 Å and none of the V1–V4 pairs at 3.60 Å", "energy_meV_per_magnetic_atom": 1.2}, {"order": "spins opposed in none of the V1–V5 pairs at 2.87 Å, none of the V3–V5 pairs at 2.93 Å, all of the V2–V4 pairs at 3.21 Å, all of the V2–V3 pairs at 3.56 Å and none of the V1–V4 pairs at 3.60 Å", "energy_meV_per_magnetic_atom": 5.9}, {"order": "spins opposed in all of the V1–V5 pairs at 2.87 Å, none of the V3–V5 pairs at 2.93 Å, none of the V2–V4 pairs at 3.21 Å, none of the V2–V3 pairs at 3.56 Å and none of the V1–V4 pairs at 3.60 Å", "energy_meV_per_magnetic_atom": 8.4}]}, "structure": {"cell": {"a": 5.85, "b": 5.882, "c": 9.174, "alpha": 89.85, "beta": 89.1, "gamma": 60.39}, "sites": [["Mg", "1a", -0.0027, 0.0032, -0.0005], ["Ti", "1a", 0.4995, 0.0009, 0.8099], ["Ti", "1a", 0.8734, 0.777, 0.3301], ["Ti", "1a", 1.0043, 0.5145, 0.822], ["V", "1a", 0.0183, 0.9961, 0.5898], ["V", "1a", 0.3388, 0.3288, 0.1046], ["V", "1a", 0.3489, 0.8341, 0.3129], ["V", "1a", 0.5198, 0.4937, 0.8095], ["V", "1a", 0.8123, 0.3128, 0.3348], ["O", "1a", 0.0004, 0.9849, 0.2106], ["O", "1a", 0.0084, 0.4711, 0.217], ["O", "1a", 0.1478, 0.1285, 0.4458], ["O", "1a", 0.1541, 0.6994, 0.4437], ["O", "1a", 0.1851, 0.1885, 0.9472], ["O", "1a", 0.1898, 0.629, 0.9464], ["O", "1a", 0.3302, 0.8355, 0.717], ["O", "1a", 0.3328, 0.3343, 0.7129], ["O", "1a", 0.5004, 0.4846, 0.2186], ["O", "1a", 0.497, 0.9854, 0.2152], ["O", "1a", 0.6256, 0.1868, 0.9471], ["O", "1a", 0.6674, 0.6519, 0.4254], ["O", "1a", 0.667, 0.67, 0.9213], ["O", "1a", 0.7165, 0.133, 0.4494], ["O", "1a", 0.8275, 0.329, 0.7163], ["O", "1a", 0.8417, 0.8357, 0.7156]], "relaxed_in": "r²SCAN+U (U = 1.4 eV on Ti and 1 eV on V)", "starting_structure": "a calculated one from the Alexandria database"}, "ground_state": {"method": "r²SCAN+U", "program": "dft", "energy_above_hull_meV_per_atom": 73}, "notes_on_the_results": {"notes": ["By their coarse meshes of k-points, the list's energies can be several meV off.", "This is the lowest state found from 45 collinear starts. The list's distances and energies, per V, are from rougher runs with fewer k-points, on the structure relaxed from parallel spins. With the full k-points, and relaxed only where that promised a gain, the best other state lies 1.2 meV per V higher. The list leaves out further states, from +6.0 up.", "The electrons with a U may settle in several states, and this is the lowest that a search found in this cell."]}}